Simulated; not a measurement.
{"formula": "Ba2BiZnS5", "space_group": "Cmc2_1", "property": "plasma frequency and Fermi velocity", "method": {"name": "r²SCAN+rVV10", "program": "The DFT code and BoltzTraP2 26.3.1", "known_error": "In our tests on 28 metals, its plasma frequencies missed the measured ones by 13% in the median and were mostly too high, most of all in the magnets Fe and FeSn, at 1.7 and 2.6 times the measured."}, "notes": ["BoltzTraP2 interpolated the bands from 1512 irreducible k-points. The sums over the Fermi surface are at 300 K, without spin–orbit coupling. The plasma frequency is Drude's, unscreened. All electrons are taken to have one mean free path λ, which isn't calculated. Correlations that make electrons heavier are left out."], "values": {"plasma_frequency_eV": 1.41, "rms_fermi_velocity_1e5_m_per_s": 1.86, "resistivity_times_mean_free_path_1e-16_ohm_m2": 48.7, "lowest_plasma_frequency_eV": 1.1, "highest_plasma_frequency_eV": 1.57, "resistivity_times_mean_free_path_along_best_axis_1e-16_ohm_m2": 41.1, "resistivity_times_mean_free_path_along_worst_axis_1e-16_ohm_m2": 68.5}, "structure": {"cell": {"a": 4.122, "b": 17.657, "c": 12.844}, "sites": [["Ba", "4a", 0, 0.109, 0], ["Ba", "4a", 0, 0.1293, 0.3646], ["Bi", "4a", 0, 0.2038, 0.6637], ["Zn", "4a", 0, 0.4482, 0.2623], ["S", "4a", 0, 0.0394, 0.672], ["S", "4a", 0, 0.2892, 0.0214], ["S", "4a", 0, 0.3143, 0.3127], ["S", "4a", 0, 0.3511, 0.68], ["S", "4a", 0, 0.4926, 0.9199]], "relaxed_in": "r²SCAN+rVV10", "starting_structure": "a calculated one from the Alexandria database"}, "ground_state": {"method": "r²SCAN+rVV10", "program": "dft", "energy_above_hull_meV_per_atom": 95, "magnetic_order": "none"}, "notes_on_the_results": {"notes": ["The plasma frequency is 1.57 eV along b, 1.52 along c and 1.10 along a, with a root mean square of 1.41. On their own k-mesh, these sums have 0.57 states per eV and atom at the Fermi level.", "The resistivity times λ is 41.1 × 10⁻¹⁶ Ω m² along c, 44.2 along b and 68.5 along a, with a harmonic mean of 48.7."]}, "run_times": {"this_property": ["r²SCAN+rVV10 single point with band energies, 11 runs (18 atoms, 120 k-points): from 13 s (bands at 48 k-points) to 2.0 min (bands at 320 k-points) on 16 vCPUs, summing to 11 min.", "BoltzTraP2, band interpolation and Boltzmann transport, 5 runs (18 atoms, 7 bands): from 2 s (102 irreducible k-points) to 16 s (1,512 irreducible k-points) on 4 vCPUs (Intel Xeon), summing to 29 s.", "Together these used 2.9 vCPU-hours."]}}